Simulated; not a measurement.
{"material": "amorphous SiO₂/largely crystalline HfO₂ with an oxide layer of 75% Mg and 25% Zr", "family": "dipole layers between amorphous silica and largely crystalline hafnia", "design": {"dopant": "Zr", "codopant": "Mg", "share": 75}, "added_cations_1e14_per_cm2": {"Mg": 5.44, "Zr": 1.81}, "method": "Learned potentials made this structure. NEP89 quenched the two films, and PET-MAD relaxed them, and then, with every mass set to 25 u, melted the middle of the stack at 5000 K, held it at 3200 K for 4.5 ps, cooled it to 1400 K in 9 ps and then to 100 K, and relaxed it. r²SCAN at 500 eV (PAW, Γ point, dipole correction) then relaxed it for up to 12 steps, towards 0.12 eV/Å. Atoms tagged 0 stayed where the potentials put them, and those tagged 2 moved as one body. The undoped stacks' and crystalline oxides' values were calculated beforehand in the DFT code, with the same PAW files. A threshold shift is the vacuum step of a blank, which is the same stack with a layer of HfO₂, less this stack's.", "check_against_measurements": "This method missed its check: for six elements, differences between mean shifts were 0.32 V off, where 0.25 was allowed and predicting no change gives 0.44. That supports a large change's direction, and not its size. The other quantities are unchecked. No measured shift was compared for Zr.", "limits": "There is no silicon channel, gate metal or fixed charge, and the layer was put at the interface by hand. The potentials have no explicit long-range electrostatics. PET-MAD's energies favour large dipoles more than r²SCAN's do, so it probably exaggerates differences between layers. The slab's free faces can set its gap. The melt's height is fixed by an assumed volume for each oxide, which the added thickness mostly repeats.", "note": "This is one small glass. Its step scatters from glass to glass by 0.6 to 1.2 V, depending on the layer, so only the mean of many is a prediction. A state's shares are as the DFT code divides it among the atoms, and another division would give other shares.", "zero_of_the_shifts": "The blank only adds HfO₂ to HfO₂, which should shift nothing, yet its vacuum step lies 0.26 ± 0.05 V from that of the stack with no layer, for an unknown cause. So the zero of these shifts is unsure by about that much, and those from the blank were mostly more negative than the measured ones. This layer's mean shift is negative from the blank and positive from the stack with no layer, so the calculation doesn't show which way it moves a threshold.", "threshold_shift_of_all_cells_V": {"mean": -0.155, "standard_error": 0.074, "cells": 128, "mean_from_the_stack_with_no_layer": 0.11}, "r2SCAN": {"vacuum_step_hafnia_less_silica_eV": -2.165, "slab_gap_eV": 3.37, "highest_filled_state_shares": {"Si": 0.04, "O": 0.95, "Hf": 0.0, "Mg": 0.01, "Zr": 0.0}, "lowest_empty_state_shares": {"Si": 0.0, "O": 0.39, "Hf": 0.61, "Mg": 0.0, "Zr": 0.0}, "threshold_shift_V": 0.56, "largest_force_left_eV_per_angstrom": 0.038, "dopants": {"Mg": {"effective_coordination_number": 4.1, "oxygen_bond_angstrom": 2.008, "share_of_its_oxygens_on_Si": 0.57, "share_of_its_oxygens_on_Hf": 0.43}, "Zr": {"effective_coordination_number": 4.26, "oxygen_bond_angstrom": 2.02, "share_of_its_oxygens_on_Si": 0.22, "share_of_its_oxygens_on_Hf": 0.67}}, "Si_O_Si_bridges": 40, "oxygens_on_one_Si": 15, "O_O_bonds": 0}, "structure_from_the_learned_potentials": {"cell_angstrom": [10.5, 10.5, 29.0], "elements": "Si Si O O Si O O Si O Si Si Si O O O O Si Si O O O O Si O O O O O Si O Si O O O O O Si O Si O Si O O O O O O O O O Si O Si Si Si Si O Si O O O O O Si Si O O O O O O Si O Hf O Hf O O O O O O O O O Hf O Hf Hf O O O O O O Hf Hf O Hf Hf O O O O O O Hf Hf O Hf Hf Hf O O Hf O Hf O O Hf O Hf O O Hf Hf O Hf O O O O O O Hf O O O O Hf O Hf O O Mg O O O Mg O O O Zr Zr O O Mg Mg Mg O Mg O", "tags": "011000010001101000101101010110100101011010111000000101110001111011010101222121111121211212211212111121122221112122212222222212112221112211221111111111111111111111", "positions_angstrom": [[4.136, 7.156, 6.609], [7.212, 9.798, 12.412], [7.632, 2.48, 11.32], [8.192, 3.64, 8.928], [0.783, 10.255, 6.261], [3.46, 0.611, 9.294], [5.888, 6.121, 8.828], [2.754, 5.218, 12.717], [10.328, 5.417, 8.206], [1.398, 2.364, 6.755], [1.23, 7.497, 6.18], [0.1, 8.553, 16.167], [8.249, 9.392, 11.228], [1.045, 3.868, 6.331], [3.112, 4.459, 11.177], [9.166, 0.664, 9.126], [3.33, 0.616, 7.686], [4.938, 7.411, 9.225], [4.317, 8.096, 14.762], [4.761, 0.127, 7.147], [6.251, 9.258, 16.91], [6.704, 5.52, 12.924], [5.347, 4.935, 7.806], [3.19, 0.725, 11.95], [4.253, 4.158, 8.715], [6.374, 8.625, 13.128], [7.31, 9.97, 7.362], [1.341, 6.6, 10.14], [9.301, 8.147, 11.159], [4.71, 5.647, 6.49], [8.657, 3.407, 10.459], [0.608, 2.029, 8.136], [0.932, 1.259, 5.626], [1.067, 0.527, 10.307], [3.703, 7.352, 8.168], [4.198, 5.381, 13.377], [5.804, 9.42, 7.431], [5.203, 2.687, 10.551], [8.26, 5.603, 12.556], [8.168, 1.87, 6.981], [0.029, 1.448, 9.537], [9.794, 10.191, 6.858], [8.05, 0.074, 13.563], [6.093, 0.412, 11.856], [2.314, 6.802, 12.449], [0.265, 6.257, 5.737], [1.03, 7.616, 7.81], [5.348, 8.243, 6.363], [2.071, 10.156, 7.28], [5.714, 8.797, 8.934], [7.937, 3.423, 7.354], [10.102, 2.686, 10.486], [8.584, 0.428, 7.605], [2.614, 0.087, 10.63], [4.162, 3.819, 10.248], [1.702, 7.723, 11.274], [6.418, 3.913, 7.177], [10.377, 4.962, 6.644], [2.784, 7.264, 5.753], [4.667, 7.163, 10.765], [2.601, 8.95, 10.717], [8.747, 4.795, 11.231], [3.979, 8.56, 17.614], [0.256, 6.779, 8.975], [6.152, 2.061, 11.749], [8.64, 7.115, 12.186], [2.973, 2.084, 7.056], [9.476, 7.566, 9.63], [0.846, 8.879, 5.41], [0.296, 8.448, 11.711], [8.918, 4.305, 6.399], [8.192, 1.075, 14.831], [3.592, 0.309, 23.526], [10.212, 7.307, 22.062], [6.078, 2.058, 21.762], [8.528, 5.722, 19.493], [6.076, 5.556, 21.769], [4.601, 3.656, 15.753], [7.553, 7.684, 19.166], [6.882, 5.29, 18.578], [10.411, 4.582, 15.979], [7.194, 4.357, 15.834], [0.827, 9.055, 21.77], [7.364, 2.575, 18.178], [0.825, 5.558, 21.775], [8.729, 5.768, 15.769], [9.428, 2.073, 14.598], [2.299, 2.058, 23.154], [3.477, 9.165, 19.475], [8.841, 3.806, 23.531], [8.802, 2.062, 21.566], [2.484, 0.28, 19.01], [10.033, 0.313, 19.999], [3.554, 2.064, 21.57], [6.98, 6.897, 16.222], [10.212, 3.807, 22.059], [3.75, 1.834, 19.392], [8.637, 0.262, 16.213], [0.802, 3.631, 17.441], [8.918, 1.972, 19.35], [6.077, 9.056, 21.767], [4.836, 7.293, 19.862], [9.613, 3.89, 19.817], [3.553, 9.055, 21.573], [3.59, 3.807, 23.528], [8.799, 5.556, 21.574], [2.298, 5.556, 23.159], [0.793, 6.964, 18.37], [3.703, 0.406, 15.194], [8.957, 9.159, 19.425], [2.298, 9.056, 23.157], [6.761, 0.626, 17.23], [8.841, 0.31, 23.521], [8.839, 7.307, 23.532], [7.547, 9.055, 23.155], [4.956, 1.767, 17.652], [10.215, 0.307, 22.054], [6.4, 3.806, 23.58], [3.55, 5.556, 21.572], [7.549, 2.058, 23.151], [3.589, 7.306, 23.527], [4.965, 0.308, 22.056], [6.402, 0.309, 23.58], [1.15, 3.805, 23.586], [3.597, 5.638, 19.383], [7.547, 5.556, 23.157], [9.555, 5.913, 17.811], [6.024, 3.924, 17.314], [1.152, 0.308, 23.58], [1.149, 7.309, 23.59], [6.399, 7.308, 23.583], [1.472, 7.613, 16.528], [4.861, 0.196, 19.958], [2.646, 2.828, 17.991], [4.961, 3.807, 22.055], [8.801, 9.053, 21.572], [1.73, 5.177, 18.536], [10.138, 8.757, 17.774], [0.827, 2.059, 21.767], [4.962, 7.305, 22.056], [0.906, 9.841, 15.611], [5.973, 7.348, 17.898], [4.488, 3.813, 19.858], [2.28, 7.474, 19.561], [5.227, 6.942, 12.585], [1.663, 4.302, 13.358], [7.747, 0.167, 18.96], [6.7, 1.487, 15.365], [0.095, 3.676, 14.224], [1.454, 2.49, 15.802], [5.497, 2.522, 13.126], [4.638, 5.682, 17.7], [3.424, 2.193, 16.162], [3.107, 8.991, 15.845], [10.201, 2.051, 17.831], [9.53, 7.664, 15.402], [0.016, 1.075, 16.041], [4.435, 0.758, 13.341], [6.307, 8.362, 15.084], [10.006, 7.286, 19.97], [5.656, 4.264, 14.124], [9.116, 5.126, 13.85]]}, "structure_after_r2SCAN": {"cell_angstrom": [10.5, 10.5, 29.0], "elements": "Si Si O O Si O O Si O Si Si Si O O O O Si Si O O O O Si O O O O O Si O Si O O O O O Si O Si O Si O O O O O O O O O Si O Si Si Si Si O Si O O O O O Si Si O O O O O O Si O Hf O Hf O O O O O O O O O Hf O Hf Hf O O O O O O Hf Hf O Hf Hf O O O O O O Hf Hf O Hf Hf Hf O O Hf O Hf O O Hf O Hf O O Hf Hf O Hf O O O O O O Hf O O O O Hf O Hf O O Mg O O O Mg O O O Zr Zr O O Mg Mg Mg O Mg O", "tags": "011000010001101000101101010110100101011010111000000101110001111011010101222121111121211212211212111121122221112122212222222212112221112211221111111111111111111111", "positions_angstrom": [[4.136, 7.156, 6.609], [7.289, 9.869, 12.355], [7.679, 2.579, 11.362], [8.192, 3.64, 8.928], [0.783, 10.255, 6.261], [3.46, 0.611, 9.294], [5.888, 6.121, 8.828], [2.844, 5.283, 12.706], [10.328, 5.417, 8.206], [1.398, 2.364, 6.755], [1.23, 7.497, 6.18], [0.301, 8.605, 16.078], [8.346, 9.471, 11.199], [1.045, 3.868, 6.331], [3.186, 4.51, 11.184], [9.166, 0.664, 9.126], [3.33, 0.616, 7.686], [4.938, 7.411, 9.225], [4.502, 8.116, 14.696], [4.761, 0.127, 7.147], [6.44, 9.327, 16.84], [6.793, 5.521, 12.876], [5.347, 4.935, 7.806], [3.177, 0.675, 11.942], [4.253, 4.158, 8.715], [6.455, 8.69, 13.054], [7.31, 9.97, 7.362], [1.332, 6.576, 10.149], [9.35, 8.192, 11.137], [4.71, 5.647, 6.49], [8.706, 3.45, 10.443], [0.608, 2.029, 8.136], [0.932, 1.259, 5.626], [1.063, 0.516, 10.298], [3.703, 7.352, 8.168], [4.284, 5.441, 13.368], [5.804, 9.42, 7.431], [5.247, 2.712, 10.544], [8.343, 5.646, 12.503], [8.168, 1.87, 6.981], [0.03, 1.443, 9.53], [9.794, 10.191, 6.858], [8.092, 0.148, 13.527], [6.162, 0.461, 11.788], [2.37, 6.853, 12.444], [0.265, 6.257, 5.737], [1.03, 7.616, 7.81], [5.348, 8.243, 6.363], [2.071, 10.156, 7.28], [5.714, 8.797, 8.934], [7.937, 3.423, 7.354], [10.128, 2.692, 10.478], [8.584, 0.428, 7.605], [2.608, 0.066, 10.605], [4.198, 3.837, 10.247], [1.73, 7.72, 11.247], [6.418, 3.913, 7.177], [10.377, 4.962, 6.644], [2.784, 7.264, 5.753], [4.684, 7.181, 10.769], [2.606, 8.933, 10.638], [8.848, 4.858, 11.176], [4.189, 8.588, 17.542], [0.256, 6.779, 8.975], [6.204, 2.109, 11.739], [8.649, 7.177, 12.155], [2.973, 2.084, 7.056], [9.499, 7.602, 9.616], [0.846, 8.879, 5.41], [0.34, 8.456, 11.711], [8.918, 4.305, 6.399], [8.348, 1.152, 14.772], [3.829, 0.361, 23.438], [10.449, 7.359, 21.975], [6.315, 2.11, 21.675], [8.754, 5.788, 19.402], [6.313, 5.608, 21.682], [4.769, 3.721, 15.737], [7.789, 7.74, 19.076], [7.11, 5.347, 18.497], [10.54, 4.575, 15.918], [7.374, 4.436, 15.781], [1.064, 9.107, 21.683], [7.563, 2.62, 18.135], [1.062, 5.61, 21.688], [8.916, 5.826, 15.703], [9.603, 2.105, 14.485], [2.536, 2.11, 23.067], [3.707, 9.208, 19.395], [9.078, 3.858, 23.444], [9.038, 2.114, 21.479], [2.704, 0.312, 18.954], [10.264, 0.364, 19.919], [3.791, 2.116, 21.483], [7.178, 6.972, 16.135], [10.449, 3.859, 21.972], [3.969, 1.877, 19.31], [8.822, 0.306, 16.121], [1.0, 3.66, 17.36], [9.141, 2.02, 19.266], [6.314, 9.108, 21.68], [5.067, 7.342, 19.785], [9.868, 3.942, 19.719], [3.79, 9.107, 21.486], [3.827, 3.859, 23.441], [9.036, 5.608, 21.487], [2.535, 5.608, 23.072], [1.025, 7.012, 18.278], [3.883, 0.427, 15.149], [9.195, 9.214, 19.335], [2.535, 9.108, 23.07], [6.963, 0.687, 17.177], [9.078, 0.362, 23.434], [9.076, 7.359, 23.445], [7.784, 9.107, 23.068], [5.152, 1.797, 17.582], [10.452, 0.359, 21.966], [6.636, 3.858, 23.493], [3.786, 5.608, 21.485], [7.786, 2.11, 23.064], [3.826, 7.358, 23.44], [5.202, 0.36, 21.969], [6.639, 0.361, 23.493], [1.386, 3.857, 23.499], [3.817, 5.69, 19.292], [7.784, 5.608, 23.07], [9.776, 5.99, 17.731], [6.23, 3.97, 17.252], [1.389, 0.36, 23.493], [1.386, 7.361, 23.503], [6.636, 7.36, 23.496], [1.665, 7.648, 16.431], [5.094, 0.241, 19.87], [2.834, 2.838, 17.938], [5.198, 3.859, 21.968], [9.038, 9.105, 21.485], [1.959, 5.23, 18.419], [10.363, 8.813, 17.688], [1.064, 2.111, 21.68], [5.199, 7.357, 21.969], [1.108, 9.891, 15.525], [6.196, 7.408, 17.82], [4.715, 3.863, 19.769], [2.506, 7.517, 19.479], [5.319, 6.986, 12.564], [1.76, 4.36, 13.34], [7.987, 0.215, 18.874], [6.902, 1.636, 15.364], [0.196, 3.726, 14.142], [1.657, 2.539, 15.735], [5.515, 2.521, 13.118], [4.858, 5.745, 17.625], [3.621, 2.225, 16.098], [3.297, 9.008, 15.776], [10.396, 2.079, 17.738], [9.728, 7.714, 15.323], [0.206, 1.124, 15.921], [4.49, 0.717, 13.254], [6.492, 8.439, 15.01], [10.246, 7.34, 19.887], [5.74, 4.304, 14.076], [9.239, 5.193, 13.782]]}, "run_times": ["melt and quench of 2 cells with the learned potential PET-MAD, 64 runs (162 atoms): 2,016 to 4,498 s each on 4 vCPUs (AMD EPYC, Intel Xeon).", "r²SCAN relaxation, 128 runs (162 atoms): 100 to 1,011 s each on 16 vCPUs (AMD EPYC, Intel Xeon).", "HSE06 single point, 4 runs (162 atoms): 415 to 846 s each on 16 vCPUs (AMD EPYC, Intel Xeon)."]}